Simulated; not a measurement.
{"formula": "InBr3", "space_group": "C2/m", "property": "relaxed structure and ground state", "method": {"name": "r²SCAN+D4", "program": "dft", "in_general": "The crystal is relaxed with density functional theory in a plane-wave PAW code, using r²SCAN+D4, with spin. That is r²SCAN, a meta-GGA functional, with the D4 correction for dispersion forces. DFT starts from a learned potential's guess (PET-MAD or PET-OMat) where that lies near the starting structure, and from the starting structure too where the guess goes far. A few collinear magnetic orders are tried wherever a moment survives, and the relaxation keeps the starting symmetry unless such an order lowers it. All this is at 0 K, for perfectly ordered crystals, without zero-point energy, spin–orbit coupling or a Hubbard U. D4 adds an attraction between pairs of atoms, whose strength goes by their elements, their numbers of neighbours and their estimated charges, and a term for triples. For many elements the pairs' strength can change abruptly with the number of neighbours, which put steps of up to 40 meV per atom in the energies of their measured crystals as we scaled the cells. Such steps turned up with Be, Na, Mg, K, Ca, Cr, Mn, Fe, Co, Ni, Rb, Sr, Tc, Ru, Pd, In, Sn, Cs, Ba, Eu, Re, Os, Tl and Pb, though seldom with some of them. Smaller ones, of up to about 7 meV per atom, also turned up with some of the other elements, most often Mo and W."}, "notes": ["The dispersion term of r²SCAN+D4 can change abruptly with an atom's number of neighbours. As we scaled measured crystals' cells, this put steps of up to 8 meV per atom in the energies of some with In. We didn't check this crystal or its elements' references for such a step. One could make its cell and energy wrong."], "values": {"volume_Å3_per_atom": 31.68, "density_g_per_cm3": 4.65, "formation_energy_eV_per_atom": -1.018, "band_gap_eV": 3.07, "least_direct_gap_eV": 3.18, "magnetic_order": "none"}, "structure": {"cell": {"a": 6.767, "b": 11.71, "c": 6.764, "beta": 108.96}, "sites": [["In", "4g", 0, 0.1666, 0], ["Br", "4i", 0.2282, 0, 0.2444], ["Br", "8j", 0.2473, 0.1743, 0.7587]], "relaxed_in": "r²SCAN+D4", "starting_structure": "a measured one from the Crystallography Open Database", "before_relaxation": {"space_group": "C2/m", "cell": {"a": 6.646, "b": 11.641, "c": 6.633, "beta": 108.99}, "sites": [["In", "4g", 0, 0.1666, 0], ["Br", "4i", 0.2309, 0, 0.2462], ["Br", "8j", 0.2466, 0.1746, 0.7579]]}}, "measured": ["Measured at an unlisted temperature: a = 6.646 Å, b = 11.641 Å, c = 6.633 Å and β = 108.99° (Staffel and Meyer, Zeitschrift für anorganische und allgemeine Chemie 563, 27, 1988; COD 1539511). The relaxed volume is 4.5% larger. In the measured cell, the relaxed fractional coordinates put every atom within 0.02 Å of its measured place."], "notes_on_the_results": {"notes": ["Relaxed InBr₃: space group C2/m, 8 atoms in the primitive cell, 31.68 Å³ per atom, 4.65 g/cm³", "Neighbours: In has 6 Br (4 at 2.69 and 2 at 2.70 Å) [InBr₆ octahedron]. Br1 has 2 In at 2.70 Å (93° apart). Br2 has 2 In at 2.69 Å (93° apart). The shortest In–In distance is 3.90 Å.", "The strongest bonds, judged by their lengths, form layers, and the shortest contact between those is Br–Br at 3.93 Å.", "Formation energy: −1.018 eV per atom, from fcc In (space group Fm-3m, not its usual form) and solid Br₂ (space group Cmce).", "Magnetism: no moments survive from a start with parallel spins.", "Band gap (r²SCAN+D4): 3.07 eV, indirect, from the zone-boundary point k = (0, 1, 0) to Γ. The least direct gap is 3.18 eV, at Γ. Here k is in the reciprocal axes of the conventional cell."]}, "run_times": {"this_calculation": ["r²SCAN+D4 single point (8 atoms, 32 k-points, spin-polarised): 9 s on 4 vCPUs (AMD EPYC).", "r²SCAN+D4 relaxation (8 atoms, 32 k-points, 7 steps): 18 s on 4 vCPUs (AMD EPYC).", "r²SCAN+D4 relaxation (8 atoms, 180 k-points, 2 steps): 4 s on 16 vCPUs (AMD EPYC).", "r²SCAN+D4 single point with band energies, 2 runs (8 atoms, 32 k-points): 6 s (bands at 10 k-points) and 12 s (bands at 68 k-points) on 4 vCPUs (AMD EPYC).", "Together these used 4.1 vCPU-minutes."]}}